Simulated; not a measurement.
{"formula": "Sc6Ga2C", "space_group": "P4/mmm", "property": "magnetic ground state among collinear orders", "method": {"name": "r²SCAN", "program": "dft", "known_error": "On metals with no moment on V to Ni or in an f shell in our tests, it told rightly whether a magnet has a net moment or is an antiferromagnet in 4 of 7, gave moments to 7 of 18 that have no magnetic order, and made weak magnets' moments several times too large. Its competing phases and elements may have used any of our builds. Put on one zero, their energies agreed within 0.13 meV per atom in nine of ten, but about one magnetic run in fifty ended in another state."}, "notes": ["The moments are spins alone, and a site's is that within a sphere whose radius is about 0.4 of its atom's shortest bond.", "A label such as Sc1 counts that element's sites, in the structure's order.", "The polarisation is averaged over about 0.1 eV.", "r²SCAN can give a metal moments that are too large, or that the real one lacks, and can choose the wrong order."], "caution": "Some of these results are doubtful; see the notes after them.", "values": {"magnetic_order": "ferromagnetic", "kind_of_order_is_decided_in_this_method": true, "net_moment_μB_per_formula_unit": 1.83, "magnetisation_T": 0.12, "site_moments_μB": {"Sc1": 0.46, "Sc3": 0.12, "Ga": -0.04}, "spin_polarisation_at_fermi_level_percent": 66, "list_of_orders": [{"order": "parallel spins", "energy_meV_per_magnetic_atom": 0}, {"order": "spins opposed in none of the Sc1–Sc1 pairs at 3.14 Å, none at 4.45 Å and all at 8.83 Å", "energy_meV_per_magnetic_atom": 13.6}, {"order": "spins opposed in half of the Sc1–Sc1 pairs at 4.45 Å and none at 8.83 Å (0.6 μB on only half of the Sc)", "energy_meV_per_magnetic_atom": 15.3}, {"order": "spins opposed in 1/4 of the Sc1–Sc1 pairs at 3.14 Å, half at 4.45 Å and all at 8.83 Å", "energy_meV_per_magnetic_atom": 19.6}]}, "structure": {"cell": {"a": 4.446, "c": 8.831}, "sites": [["Sc", "2e", 0, 0.5, 0.5], ["Sc", "2f", 0, 0.5, 0], ["Sc", "2g", 0, 0, 0.2496], ["Ga", "2h", 0.5, 0.5, 0.2536], ["C", "1a", 0, 0, 0]], "relaxed_in": "r²SCAN", "starting_structure": "a calculated one, made by putting other elements into a structure from the Materials Project or the Crystallography Open Database and relaxing it with the learned potential PET-OMat"}, "ground_state": {"method": "r²SCAN", "program": "dft", "energy_above_hull_meV_per_atom": 35}, "notes_on_the_results": {"notes": ["By their coarse meshes of k-points, the list's energies can be several meV off.", "This is the lowest state found from 12 collinear starts. The list's distances and energies, per magnetic atom, are from rougher runs with fewer k-points, on the structure relaxed from parallel spins. With the full k-points, and relaxed only where that promised a gain, the best other state lies 14.1 meV per magnetic atom higher. The list leaves out further states, from +28 up. The atoms that count as magnetic here are 1/3 of the Sc."]}}